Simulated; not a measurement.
{"formula": "VPd6Cu", "space_group": "P4/mmm", "property": "orbital make-up of the electronic states", "method": {"name": "r²SCAN, with Löwdin's projections of the states", "program": "our DFT code", "known_error": "In our tests on 61 crystals, our DFT code and VASP agreed within 0.05 eV on a centre and 1 point on a share nine times in ten, but another choice of orbitals often changes a share by 10 to 60% of itself, and typically moves a centre by 0.1 eV, or by 0.3 for an early metal's d and 0.7 for a metal's p."}, "notes": ["Our DFT code projects the states on free atoms' orbitals, made orthogonal by Löwdin's method, and our own script averages over energy, so counts and shares are approximate.", "A shell's centre is the mean energy of the middle 80% of its filled states, over all its element's atoms, and its marks are the means around their 10% and 90% points. Its count includes its share of the bonds, so a formally empty shell has one too.", "Energies are from the Fermi level, and states are counted down to −12 eV, or −17 for V 3d. A shell may have gaps between its marks, so its centre is a mean and needn't be a level. Weight in a distant band can pull a mark far out, and the centre too.", "Densities of states are of both spins, and are converged to about 5%, except beside narrow peaks and in dips. Those at the Fermi level are averaged over about 0.1 eV, so beside a steep edge they take in its tail.", "The rest of the states lies in shells that aren't named, such as most elements' outer s, or in no orbital, as between the atoms. Most metals' empty p shells aren't projected on, so their neighbours' counts and shares take in part of that weight.", "The remaining notes are on the crystal's structure and ground state.", "r²SCAN can give a metal moments that are too large, or that the real one lacks, and can choose the wrong order."], "structure": {"cell": {"a": 3.846, "c": 7.735}, "sites": [["V", "1a", 0, 0, 0], ["Pd", "1c", 0.5, 0.5, 0], ["Pd", "1d", 0.5, 0.5, 0.5], ["Pd", "4i", 0, 0.5, 0.2473], ["Cu", "1b", 0, 0, 0.5]], "relaxed_in": "r²SCAN", "starting_structure": "a calculated one from the Alexandria database"}, "values": {"filled_shells": {"V 3d": {"electrons_per_atom": 3.7, "centre_eV": -2.11, "lower_mark_eV": -4.8, "upper_mark_eV": -0.3}, "Pd 4d": {"electrons_per_atom": 9.3, "centre_eV": -2.89, "lower_mark_eV": -4.9, "upper_mark_eV": -0.8}, "Cu 3d": {"electrons_per_atom": 9.8, "centre_eV": -1.97, "lower_mark_eV": -3.6, "upper_mark_eV": -0.9}}, "states_at_the_fermi_level_per_eV_per_atom": 0.92, "mean_states_per_eV_per_atom_in_ranges_from_the_fermi_level": {"−1.5 to 0 eV": 1.49, "−0.3 to 0 eV": 1.28, "0 to 0.3 eV": 0.69, "0 to 1.5 eV": 0.59}, "shares_at_the_fermi_level_percent": {"Pd 4d": 72, "V 3d": 15, "Cu 3d": 4, "the rest": 9}, "states_at_the_fermi_level_per_eV_per_atom_of_its_element": {"V 3d": 1.14, "Pd 4d": 0.89, "Cu 3d": 0.28}}, "ground_state": {"method": "r²SCAN", "program": "our DFT code", "energy_above_hull_meV_per_atom": 8, "magnetic_order": "antiferromagnetic"}, "notes_on_the_results": {"notes": ["Within 1.5 eV of the Fermi level the density of states, per eV and atom and averaged over about 0.1 eV, is highest (1.93) at −1.05 eV. Within 1.5 eV of the Fermi level it is lowest (0.45) at +0.90 eV."]}, "run_times": {"this_property": ["Our DFT code, r²SCAN single point with density of states (16 atoms, 245 k-points, 1,296-point k-mesh for the density of states, spin-polarised): 52 s on 16 vCPUs (AMD EPYC)."]}}